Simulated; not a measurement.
{"property": "adsorption energy", "adsorbate": "SiMe3Cl", "adsorbate_name": "chlorotrimethylsilane", "adsorbate_formula": "C3H9ClSi", "surface": "bare monoclinic ZrO₂(-111)", "series": ["Adsorption of trimethylsilyl compounds, Me3SiX, on bare monoclinic ZrO₂(-111), changing the group X", "Adsorption of the methylchlorosilanes on bare monoclinic ZrO₂(-111), changing the number of Cl", "Adsorption of SiMe3Cl on bare oxides, changing the oxide", "Adsorption of SiMe3Cl on monoclinic ZrO₂(-111), changing how the surface is ended"], "definition": "The energy of the slab with one adsorbate, less those of the relaxed clean slab and the free adsorbate, so that a negative one means binding. It has no zero-point, thermal or spin–orbit term.", "method": "Plane-wave PAW DFT, with a dipole correction and Gaussian smearing of 0.01 eV, extrapolated to none. r²SCAN+rVV10 relaxed the slabs at a cutoff of 570 eV with the Γ point. rev-vdW-DF2, RPBE-D3, HSE06-D3 and ωB97M-V are self-consistent single points on those structures, at 510 eV (570 for ωB97M-V). D3 is the dftd3 library's, with zero damping for RPBE and Becke–Johnson damping for HSE06. The free adsorbate is in a box, at Γ, relaxed from a conformer that the learned potential OrbMol chose. The DFT code's cutoffs are the middle of a smooth edge, and its single points have its search for lower electronic states. The slab's runs have no spin, and that with the adsorbate was tested for a magnetic state.", "slab": "The slab was cut from the bulk crystal, with 3 trilayers, of which the lowest is held. Its back is bare and relaxed. Its cell has 72 O and 36 Zr, and one adsorbate on one side, which is 0.75 per nm².", "search": "The learned potential PET-MAD with D3 and another learned potential proposed poses from 240 starts and 48 further moves. DFT took a few steps in 13 trials, and went on to relax 8. The search was for the whole molecule, and didn't look for its reactions, whose products may lie much lower. Starts were put in contact, so a barrier may lie between the gas and a structure here.", "known_errors": "Against 25 measured energies of small molecules on bare MgO, TiO₂ and ZnO, r²SCAN+rVV10 passed our check. It missed them by 0.12 eV on average (20% of their mean), always binding too strongly, and changes between like cases by 0.08 eV (23%). The other methods' errors in the energies were 9% in rev-vdW-DF2, 17% in RPBE-D3, 24% in HSE06-D3 and 19% in ωB97M-V. None of those adsorbates had Cl or Si, so this case counts as unchecked. In 76 adsorptions of molecules on silicon and, less often, its oxide and nitride, mostly weak ones, the mean differences from our values corrected to CCSD(T) were 8% (0.05 eV) for r²SCAN+rVV10, 10% for rev-vdW-DF2, 12% for ωB97M-V, 15% for RPBE-D3 and 17% for HSE06-D3. In 70 random cases, two searches that were at least as thorough as this one differed by over 0.05 eV in five (by up to 1.2 eV, or about 50%), and in a sixth only one of them found a minimum with the molecule whole. So a lower structure is missed in a few per cent or more. In 25 cases, 1.3 to 2 times the area moved the energy by 0.02 eV on average (1%), and 0.19 at most. In 27 cases on nine crystalline faces, a slab half as thick again moved it by 0.01 eV on average (1%) and 0.08 at most, but on rutile TiO₂(110) the thickness moved it by up to 0.3 eV (12%).", "adsorption_energy_eV": {"r²SCAN+rVV10": -0.84, "rev-vdW-DF2": -0.69, "RPBE-D3": -0.64, "HSE06-D3": -1.0, "ωB97M-V": -0.91}, "agreement": "The 5 functionals agree on the sign. They span 0.36 eV, or 43% of r²SCAN+rVV10's value.", "lower_product_from_another_start": {"about": "So in r²SCAN+rVV10 the whole adsorbate is at best metastable. The barrier to this wasn't calculated and may be high, and other products may lie lower.", "binding": "It is split into C3H9Si (bonded to the surface's O) and Cl (bonded to the surface's Zr). Within the adsorbate 1 Si–Cl bond opened.", "energy_from_the_same_zero_eV": {"r²SCAN+rVV10": -2.46, "rev-vdW-DF2": -2.12, "RPBE-D3": -1.95, "HSE06-D3": -2.67, "ωB97M-V": -2.64}}, "log10_of_the_desorption_rate_per_s": {"about": "Only an estimate, which takes the binding energy for the barrier. Its prefactor of 1e16 per second is assumed, and could be off by two or three powers of ten. Each 0.1 eV of error in the energy is about another, and r²SCAN+rVV10 mostly binds too strongly, so the true rate is probably higher, and may lie outside the range. A reaction may come first.", "150 °C": {"r²SCAN+rVV10": 6, "range_over_the_functionals": [4, 8]}, "300 °C": {"r²SCAN+rVV10": 9, "range_over_the_functionals": [7, 10]}}, "in_r²SCAN+rVV10": {"geometry": {"about": "A bond here is a distance within 0.4 Å of the sum of two covalent radii, or 0.3 Å with H.", "binding": "Its Cl is bonded to 1 Zr of the surface.", "bonds_to_the_surface": {"adsorbate Cl (which had bonds to 1 Si) to surface Zr (which had bonds to 6 O)": {"ang": [2.99], "bond_index_ICOBI": [0.19]}}, "height_of_its_lowest_Cl_over_the_outermost_O_ang": 1.48, "its_most_changed_bonds_free_and_adsorbed_ang": {"Si–Cl": [[2.081, 2.126]], "Si–C": [[1.859, 1.848], [1.859, 1.853], [1.859, 1.856]]}, "largest_move_in_the_slab_but_for_H_ang": {"O": 0.16}, "shortest_distance_to_its_periodic_images_ang": 8.09}, "parts_of_the_energy_eV": {"straining_the_slab": 0.13, "straining_the_adsorbate": 0.06, "joining_the_two_in_those_shapes": -1.03}, "rVV10's_term_within_the_whole_eV": -0.41, "bader_charges_e": {"net_on_the_adsorbate's_atoms": 0.02, "at_its_closest_bonds_before_and_after": {"adsorbate Cl (which had bonds to 1 Si)": [-0.81, -0.8], "surface Zr (which had bonds to 6 O)": [2.65, 2.65]}}, "dipole_of_the_free_adsorbate_debye": 2.26, "shift_of_the_vacuum_level_on_adsorption_eV": -0.8, "other_relaxed_structures": [{"binding": "Its Cl is bonded to 1 Zr of the surface.", "closest_bonds": ["adsorbate Cl (which had bonds to 1 Si) to surface Zr (which had bonds to 6 O), 2.87 Å"], "energy_from_the_same_zero_eV": -0.81}, {"binding": "Its H is near enough to the surface's Zr for a long or partial bond.", "closest_bonds": ["adsorbate H (which had bonds to 1 C) to surface Zr (which had bonds to 6 O), 2.63 Å"], "energy_from_the_same_zero_eV": -0.6}], "structure": {"about": "In Å, from the slab's nearest atom, with z along the outward normal.", "cell_ang": [[11.97, 0.0, 0.0], [-4.981, 11.115, 0.0], [0.0, 0.0, 30.0]], "adsorbate": ["Si 2.83 -1.74 3.35", "C 1.23 -1.72 2.41", "H 1.32 -0.96 1.63", "H 1.02 -2.72 2.00", "H 0.39 -1.44 3.04", "C 3.48 -0.05 3.72", "H 2.80 0.47 4.40", "H 4.47 -0.09 4.18", "H 3.54 0.53 2.79", "C 2.78 -2.87 4.82", "H 3.76 -2.94 5.30", "H 2.07 -2.49 5.56", "H 2.47 -3.88 4.53", "Cl 4.24 -2.65 2.04"], "nearest_atoms_of_the_slab": ["O 0.00 0.00 0.00", "O 2.73 0.92 0.56", "Zr 0.61 -2.10 -0.61", "O -0.59 -3.67 0.11", "O 2.61 -1.51 -0.72", "O 1.86 -3.86 -0.36", "O 5.76 -3.79 -0.09", "Zr 3.80 -3.33 -0.84", "Zr 1.24 1.87 -0.37", "O 5.73 0.07 0.11", "Zr 6.90 -1.85 -0.35", "Zr 3.86 0.14 -0.89", "Zr 0.57 -5.55 -0.36", "O 5.01 -1.76 -1.57"]}}, "orbital_levels_from_the_vacuum_eV": {"about": "A thin slab's edges differ from a thick crystal's, and may be those of either face. An empty level within 1.2 eV of the vacuum is left out.", "r²SCAN+rVV10": {"clean_slab_over_the_whole_zone": {"highest_filled": -6.85, "lowest_empty": -2.74}, "free_adsorbate": {"highest_filled": -7.3}, "with_the_adsorbate_on_the_mesh": {"highest_filled": -6.08, "lowest_empty": -1.92, "shares_of_those_on_the_adsorbate": [0.0, 0.0]}}, "HSE06": {"clean_slab_over_the_whole_zone": {"highest_filled": -7.54, "lowest_empty": -2.34}, "free_adsorbate": {"highest_filled": -7.95}, "with_the_adsorbate_on_the_mesh": {"highest_filled": -6.78, "lowest_empty": -1.53, "shares_of_those_on_the_adsorbate": [0.0, 0.0]}}}, "runs_below": "They are those on the slab with its adsorbate, and any that ran out of memory. The references' had like inputs, and are left out with their warnings. The first steps were stopped after six on purpose, which the DFT code can call a failure.", "run_times": ["relaxations with a learned potential, and not DFT (122 atoms): 28 s on one shared H100.", "search for poses with the learned potential PET-MAD-S 1.6.0 and D3 (122 atoms): 1,716 s on 16 vCPUs (AMD EPYC).", "r²SCAN+rVV10 first steps from several poses in the DFT code, 4 runs (122 atoms): 401 to 719 s each on 8 vCPUs (AMD EPYC, Intel Xeon).", "r²SCAN+rVV10 relaxation, 8 runs (122 atoms): 52 to 496 s each on 8 vCPUs (AMD EPYC).", "r²SCAN+rVV10 single point, 4 runs (122 atoms): 178 to 380 s each on 8 vCPUs (AMD EPYC).", "rev-vdW-DF2 and RPBE single points, 2 runs (122 atoms): 58 to 76 s each on 8 vCPUs (AMD EPYC).", "HSE06 single point, 2 runs (122 atoms): 16 to 21 s each on one H200.", "ωB97M-V single point, 2 runs (122 atoms): 33 to 34 s each on one H200."]}